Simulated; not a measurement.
{"formula": "Ca2PdZn3Ga4", "space_group": "P-4m2", "property": "orbital make-up of the electronic states", "method": {"name": "r²SCAN, with Löwdin's projections of the states", "program": "our DFT code", "known_error": "In our tests on 61 crystals, our DFT code and VASP agreed within 0.05 eV on a centre and 1 point on a share nine times in ten, but another choice of orbitals often changes a share by 10 to 60% of itself, and typically moves a centre by 0.1 eV, or by 0.3 for an early metal's d and 0.7 for a metal's p."}, "notes": ["Our DFT code projects the states on free atoms' orbitals, made orthogonal by Löwdin's method, and our own script averages over energy, so counts and shares are approximate.", "A shell's centre is the mean energy of the middle 80% of its filled states, over all its element's atoms, and its marks are the means around their 10% and 90% points. Its count includes its share of the bonds, so a formally empty shell has one too.", "In our tests against measurement (in arXiv:1505.05245 and arXiv:2007.11150), r²SCAN put the d states of Zn and Cd 1.6 to 3.2 eV too high.", "Energies are from the Fermi level, and states are counted down to −12 eV, or −17 for Zn 3d, Ga 4s and Ga 4p. A shell may have gaps between its marks, so its centre is a mean and needn't be a level. Weight in a distant band can pull a mark far out, and the centre too.", "Densities of states are of both spins, and are converged to about 5%, except beside narrow peaks and in dips. Those at the Fermi level are averaged over about 0.1 eV, so beside a steep edge they take in its tail.", "The rest of the states lies in shells that aren't named, such as most elements' outer s, or in no orbital, as between the atoms. Most metals' empty p shells aren't projected on, so their neighbours' counts and shares take in part of that weight.", "The empty d shell of Ca is projected on for the shares, and not for the counts.", "The d shell of Ca is wide enough to take in part of the neighbours' states, so its weight at the Fermi level can be too high."], "values": {"filled_shells": {"Pd 4d": {"electrons_per_atom": 9.4, "centre_eV": -3.34, "lower_mark_eV": -4.6, "upper_mark_eV": -1.9}, "Zn 3d": {"electrons_per_atom": 9.9, "centre_eV": -7.63, "lower_mark_eV": -8.0, "upper_mark_eV": -7.3}, "Ga 4s": {"electrons_per_atom": 1.4, "centre_eV": -6.41, "lower_mark_eV": -9.2, "upper_mark_eV": -1.9}, "Ga 4p": {"electrons_per_atom": 2.9, "centre_eV": -2.74, "lower_mark_eV": -7.0, "upper_mark_eV": -0.5}}, "states_at_the_fermi_level_per_eV_per_atom": 0.39, "mean_states_per_eV_per_atom_in_ranges_from_the_fermi_level": {"−1.5 to 0 eV": 0.41, "−0.3 to 0 eV": 0.41, "0 to 0.3 eV": 0.38, "0 to 1.5 eV": 0.32}, "shares_at_the_fermi_level_percent": {"Ga 4p": 51, "Ca 3d": 21, "Pd 4d": 8, "Ga 4s": 6, "Zn 3d": 1, "the rest": 13}, "states_at_the_fermi_level_per_eV_per_atom_of_its_element": {"Ca 3d": 0.41, "Pd 4d": 0.3, "Zn 3d": 0.015, "Ga 4s": 0.059, "Ga 4p": 0.5}}, "structure": {"cell": {"a": 4.213, "c": 10.596}, "sites": [["Ca", "2g", 0, 0.5, 0.2471], ["Pd", "1a", 0, 0, 0], ["Zn", "1b", 0.5, 0.5, 0], ["Zn", "2g", 0, 0.5, 0.6375], ["Ga", "1c", 0.5, 0.5, 0.5], ["Ga", "1d", 0, 0, 0.5], ["Ga", "2g", 0, 0.5, 0.8701]], "relaxed_in": "r²SCAN", "starting_structure": "a calculated one from the Alexandria database"}, "ground_state": {"method": "r²SCAN", "program": "our DFT code", "energy_above_hull_meV_per_atom": 45, "magnetic_order": "none"}, "notes_on_the_results": {"notes": ["Within 1.5 eV of the Fermi level the density of states, per eV and atom and averaged over about 0.1 eV, is highest (0.45) at the lower end of that range. Within 1.5 eV of the Fermi level it is lowest (0.24) at the upper end of that range."]}, "run_times": {"this_property": ["Our DFT code, r²SCAN single point with density of states, 2 runs (10 atoms, 324 k-points, 1,792-point k-mesh for the density of states): 32 s each on 16 vCPUs (AMD EPYC).", "Of these, the runs added for the analysis of the shells (methods run: r²SCAN) used 8.5 vCPU-minutes.", "Of these, the runs added for the analysis of the Fermi level (methods run: r²SCAN) used 8.5 vCPU-minutes.", "A calculation may also rest on runs that weren't added for it."]}}